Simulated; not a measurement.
{"material": "MoSeTe on In₂Se₃-oct", "family": "stacked monolayers of unlike semiconductors", "design": {"first": "In2Se3-oct", "second": "MoSeTe"}, "what": "The band offsets of one monolayer on another. The barrier for an electron is the second sheet's conduction edge less the first's, and for a hole the first's valence edge less the second's. Where a sheet's two faces are of different elements, the one named last faces the other sheet. A polar sheet's free structure may be given either way up. No sheet's stability was tested. Structures are Cartesian, in Å.", "method": "Each free sheet is relaxed in r²SCAN+rVV10 within its structure type, after a rough relaxation in PBEsol. Its band edges against the vacuum are HSE06's, with r²SCAN's shift by spin–orbit coupling. A slightly strained common cell, relaxed in r²SCAN+rVV10, adds the dipole that joining makes. It stands for a twisted or incommensurate stack, on which the spacing and binding depend. The sheets' mixing of states and screening of each other are left out, as are excitons, and an alloy is one ordered cell. All is in VASP, without spin polarisation.", "check_against_measurements": {"summary": "No barrier for electrons was scored against a measurement in this family. Five between dichalcogenides of Mo, W or Pt were missed by 0.07 eV on average (Baranowski 2017, Li 2021, Catanzaro 2023, Zhao 2024, Zhang 2025). The one that was found for another sheet, from MoS₂ into BN, is converted from two measurements for holes that disagree (Xing 2020, Huberich 2026), and the calculation is 1.3 eV under their mean. The barrier for holes failed its check, mostly through doubtful measurements that it missed by up to 2.8 eV, as from WSe₂ into SnS₂ (Zribi 2019). It was 0.4 to 0.5 eV too small into BN from three dichalcogenides (Ulstrup 2019, Sushko 2020, Magorrian 2022), and 0.4 too large from MoSe₂ into PbI₂ (Xiao 2020). From WS₂ into GaS it is 0.97 eV, against 0.58 for stoichiometric GaS and 0.92 for a sulphur-poor film (Lu 2021). The least change below is a guess from those misses. No binding energy was checked.", "properties": {"barrier for electrons": {"bar": "unchecked", "least_change_taken_as_resolved": "0.6 eV"}}, "failed": {"barrier for holes": "an error in a change of 1.12 eV, against a bar of 0.35 and 1.07 for predicting no change, mostly through three doubtful measurements among nine"}}, "caution": "Some of these results are doubtful; see the notes after them.", "first": {"name": "In2Se3-oct", "formula": "In2Se3", "structure_type": "the polar α form, whose octahedral In is nearer the other sheet for oct, and whose tetrahedral In for tet", "edges_against_the_facing_vacuum_eV": {"r2SCAN": {"valence": -6.705, "conduction": -5.499}, "HSE06": {"valence": -6.989, "conduction": -5.432}, "HSE06_with_spin_orbit_shift": {"valence": -6.934, "conduction": -5.43}}, "edges_in_this_cell's_zone": ["Γ", "Γ"], "gap_eV": 1.504, "least_direct_gap_eV": 1.504, "vacuum_rise_from_far_to_facing_side_eV": 1.433, "before_relaxing": {"symbols": ["Se", "In", "Se", "In", "Se"], "cell": [[4.0348, 0.0, 0.0], [-2.0174, 3.494239, 0.0], [0.0, 0.0, 20.217328]], "positions": [[0.0, 0.0, 7.0], [0.0, 2.329493, 8.199109], [0.0, 2.329493, 10.819109], [2.0174, 1.164746, 12.018218], [0.0, 0.0, 13.217328]]}, "relaxed": {"symbols": ["Se", "In", "Se", "In", "Se"], "cell": [[4.032916, 0.0, 0.0], [-2.016458, 3.492607, 0.0], [0.0, 0.0, 20.744168]], "positions": [[0.0, 0.0, 7.0], [-0.0, 2.328405, 8.237844], [-0.0, 2.328405, 10.748834], [2.016458, 1.164202, 12.42927], [0.0, 0.0, 13.744168]]}}, "second": {"name": "MoSeTe", "formula": "MoTeSe", "structure_type": "trigonal prisms, like MoS₂", "edges_against_the_facing_vacuum_eV": {"r2SCAN": {"valence": -4.926, "conduction": -3.547}, "HSE06": {"valence": -5.104, "conduction": -3.388}, "HSE06_with_spin_orbit_shift": {"valence": -4.988, "conduction": -3.395}}, "edges_in_this_cell's_zone": ["K", "K"], "gap_eV": 1.592, "least_direct_gap_eV": 1.592, "vacuum_rise_from_far_to_facing_side_eV": -0.82, "before_relaxing": {"symbols": ["Se", "Mo", "Te"], "cell": [[3.3536, 0.0, 0.0], [-1.6768, 2.904303, 0.0], [0.0, 0.0, 17.613473]], "positions": [[-0.0, 1.936202, 7.0], [0.0, 0.0, 8.674731], [-0.0, 1.936202, 10.613473]]}, "relaxed": {"symbols": ["Se", "Mo", "Te"], "cell": [[3.423682, 0.0, 0.0], [-1.711841, 2.964995, 0.0], [0.0, 0.0, 17.458476]], "positions": [[-0.0, 1.976664, 7.0], [-0.0, 0.0, 8.606471], [-0.0, 1.976664, 10.458476]]}}, "alignment": "type III by the free sheets, with the conduction edge of In₂Se₃-oct 0.44 eV below the valence edge of MoSeTe. The dipole would part those edges by 0.12 eV, but it includes electrons that cross between the sheets, which can't open a gap", "barriers_from_first_into_second_eV": {"electron": 1.473, "hole": -1.384}, "stack": {"principal_strains": [[-0.0098, -0.0098], [0.0101, 0.0101]], "spacing_A": 3.668, "rigid_binding_meV_per_A2": 15.63, "rise_of_second_sheet_by_the_dipole_eV": -0.562, "before_relaxing": {"symbols": ["Se", "In", "Se", "In", "Se", "Se", "In", "Se", "In", "Se", "Se", "In", "Se", "In", "Se", "Se", "Mo", "Te", "Se", "Mo", "Te", "Se", "Mo", "Te", "Se", "Mo", "Te"], "cell": [[6.916632, 0.0, 0.0], [3.458316, 5.98998, 0.0], [0.0, 0.0, 27.631644]], "positions": [[0.0, 0.0, 7.0], [2.305544, 0.0, 8.237844], [2.305544, 0.0, 10.748834], [4.611088, 3.99332, 12.42927], [0.0, 0.0, 13.744168], [3.458316, 1.99666, 7.0], [5.76386, 1.99666, 8.237844], [5.76386, 1.99666, 10.748834], [4.611088, 0.0, 12.42927], [3.458316, 1.99666, 13.744168], [6.916632, 3.99332, 7.0], [2.305545, 3.99332, 8.237844], [2.305545, 3.99332, 10.748834], [1.152772, 1.99666, 12.42927], [6.916632, 3.99332, 13.744168], [3.768317, 2.16666, 20.631644], [2.039158, 3.16499, 19.025173], [3.768317, 2.16666, 17.173168], [7.226633, 2.16666, 20.631644], [5.497474, 3.16499, 19.025173], [7.226633, 2.16666, 17.173168], [5.497475, 5.16165, 20.631644], [0.31, 0.17, 19.025173], [5.497475, 5.16165, 17.173168], [8.955791, 5.16165, 20.631644], [3.768316, 0.17, 19.025173], [8.955791, 5.16165, 17.173168]]}, "relaxed": {"symbols": ["Se", "In", "Se", "In", "Se", "Se", "In", "Se", "In", "Se", "Se", "In", "Se", "In", "Se", "Se", "Mo", "Te", "Se", "Mo", "Te", "Se", "Mo", "Te", "Se", "Mo", "Te"], "cell": [[6.916632, 0.0, 0.0], [3.458316, 5.98998, 0.0], [0.0, 0.0, 27.888388]], "positions": [[-0.000318, 0.00011, 7.0], [2.304603, -0.001688, 8.255521], [2.305447, -0.000428, 10.766397], [4.612592, 3.996472, 12.448919], [0.00218, 0.001705, 13.791821], [3.458031, 1.996703, 7.001135], [5.76407, 1.996606, 8.256248], [5.763487, 1.996778, 10.768253], [4.612539, -0.003321, 12.448574], [3.454579, 1.994703, 13.774289], [6.916608, 3.992903, 7.000011], [2.304891, 3.994462, 8.256002], [2.305412, 3.993434, 10.767913], [1.148917, 1.996229, 12.448059], [6.917157, 3.993268, 13.790735], [3.769606, 2.167432, 20.888388], [2.037286, 3.165595, 19.294402], [3.772813, 2.169006, 17.468163], [7.227308, 2.165359, 20.887244], [5.502687, 3.167842, 19.294322], [7.228372, 2.164083, 17.447777], [5.496557, 5.162881, 20.886914], [0.308717, 0.169277, 19.289793], [5.495826, 5.164016, 17.447691], [8.956027, 5.161941, 20.887238], [3.767789, 0.16794, 19.294318], [8.952938, 5.159812, 17.44912]]}}, "notes_on_the_results": {"warnings": ["Whatever its alignment is said to be, the junction has next to no gap, by HSE06's or r²SCAN's edges or at the k-points of the strained stack. Electrons can then cross between the sheets, which the stack's coarse k-mesh counts badly, so the dipole, the barriers and the type of alignment are unreliable."]}, "run_times": ["r²SCAN+rVV10 relaxation of a free sheet in VASP, on 8×8 k-points (5 atoms): 721 s on 16 vCPUs (AMD EPYC).", "r²SCAN and HSE06 bands of a free sheet in VASP, on 12×12 k-points (5 atoms): 525 s on 16 vCPUs (Intel Xeon).", "r²SCAN bands of a free sheet with spin–orbit coupling in VASP, on 24×24 k-points (5 atoms): 746 s on 16 vCPUs (AMD EPYC).", "r²SCAN+rVV10 relaxation of a free sheet in VASP, on 9×9 k-points (3 atoms): 276 s on 16 vCPUs (Intel Xeon).", "r²SCAN and HSE06 bands of a free sheet in VASP, on 18×18 k-points (3 atoms): 312 s on 16 vCPUs (Intel Xeon).", "r²SCAN bands of a free sheet with spin–orbit coupling in VASP, on 36×36 k-points (3 atoms): 416 s on 16 vCPUs (Intel Xeon).", "r²SCAN+rVV10 search for the stack's spacing in VASP, on 3×3 k-points (27 atoms): 678 s on 16 vCPUs (AMD EPYC).", "r²SCAN+rVV10 relaxation of the stack in VASP, on 3×3 k-points (27 atoms): 876 s on 16 vCPUs (Intel Xeon).", "r²SCAN+rVV10 energy and dipole of the stack in VASP, on 3×3 k-points (27 atoms): 326 s on 16 vCPUs (AMD EPYC).", "r²SCAN+rVV10 energy and dipole of the stack's lower sheet in VASP, on 3×3 k-points (15 atoms): 184 s on 16 vCPUs (AMD EPYC).", "r²SCAN+rVV10 energy and dipole of the stack's upper sheet in VASP, on 3×3 k-points (12 atoms): 209 s on 16 vCPUs (Intel Xeon)."]}